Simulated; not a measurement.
{"formula": "Rb6GaAs3", "space_group": "P2_1/m", "property": "relaxed structure and formation energy", "method": {"name": "r²SCAN+rVV10", "program": "dft"}, "notes": ["A learned potential took the relaxation's first steps, and DFT finished it. No distortion of lower symmetry was looked for, except any that an order of spins or orbitals brings, so the crystal may be unstable against one.", "The hull is built from a list of measured and predicted phases of these elements, in the same method. Most of those were relaxed by a learned potential and then loosely by DFT, which in a few left the potential's cell as it was.", "A label such as Rb1 counts that element's sites, in the structure's order.", "The formation energy is relative to bcc Rb, α-Ga and grey As.", "Our list of phases has no other structure of this formula, so none was compared."], "caution": "Some of these results are doubtful; see the notes after them.", "structure": {"cell": {"a": 9.973, "b": 5.916, "c": 11.64, "beta": 100.95}, "sites": [["Rb", "2e", 0.0407, 0.25, 0.0759], ["Rb", "2e", 0.0547, 0.25, 0.4544], ["Rb", "2e", 0.3658, 0.25, 0.9793], ["Rb", "2e", 0.3808, 0.25, 0.3262], ["Rb", "2e", 0.4074, 0.25, 0.6321], ["Rb", "2e", 0.7527, 0.25, 0.2214], ["Ga", "2e", 0.8241, 0.25, 0.7201], ["As", "2e", 0.0693, 0.25, 0.7703], ["As", "2e", 0.6837, 0.25, 0.8747], ["As", "2e", 0.7132, 0.25, 0.516]], "relaxed_in": "r²SCAN+rVV10", "before_relaxation": {"source": "a guess, made by putting other elements into another crystal's structure, and relaxing or resizing it with learned potentials", "space_group": "P2_1/m", "cell": {"a": 10.175, "b": 5.971, "c": 11.774, "beta": 101.02}, "sites": [["Rb", "2e", 0.029, 0.25, 0.0751], ["Rb", "2e", 0.0646, 0.25, 0.4664], ["Rb", "2e", 0.3607, 0.25, 0.9773], ["Rb", "2e", 0.3749, 0.25, 0.3213], ["Rb", "2e", 0.418, 0.25, 0.6286], ["Rb", "2e", 0.7601, 0.25, 0.2313], ["Ga", "2e", 0.8224, 0.25, 0.7206], ["As", "2e", 0.0636, 0.25, 0.7733], ["As", "2e", 0.6804, 0.25, 0.8725], ["As", "2e", 0.7143, 0.25, 0.5157]]}}, "values": {"formation_energy_eV_per_atom": -0.564, "energy_above_hull_meV_per_atom": 0, "cohesive_energy_eV_per_atom": 2.28, "band_gap_eV": 0.67, "gap_is_direct": false, "least_direct_gap_eV": 0.78, "density_g_per_cm3": 3.98, "volume_Å3_per_atom": 33.71, "magnetic_order": "none", "dimensions_of_bonding": 3, "is_polar": false, "nearest_neighbours_Å": {"Ga–As": 2.4, "Rb–Rb": 3.39, "Rb–As": 3.44}, "neighbours": {"Rb1": "5 Rb at 3.46 to 4.03 Å, 6 As at 3.62 to 4.00 Å and 2 Ga at 3.87 Å [distorted RbAs₆ trigonal prism]", "Rb2": "5 Rb at 3.39 to 3.83 Å, 6 As at 3.61 to 3.99 Å and 2 Ga at 3.91 Å [distorted RbAs₆ trigonal prism]", "Rb3": "4 As (1 at 3.45, 2 at 3.49 and 1 at 3.61 Å) and 6 Rb at 3.63 to 4.01 Å [RbAs₄ tetrahedron, angles 99 to 117°]", "Rb4": "7 Rb at 3.52 to 4.12 Å, 2 Ga at 3.58 Å and 5 As (1 at 3.62, 2 at 3.69 and 2 at 3.75 Å)", "Rb5": "5 As (4 at 3.52 to 3.56 and 1 at 4.00 Å) and 6 Rb at 3.52 to 3.90 Å [distorted RbAs₅ trigonal bipyramid]", "Rb6": "4 As (2 at 3.44, 1 at 3.53 and 1 at 3.96 Å) and 7 Rb at 3.60 to 4.12 Å", "Ga": "3 As (1 at 2.40, 1 at 2.42 and 1 at 2.48 Å) and 6 Rb (2 at 3.58, 2 at 3.87 and 2 at 3.91 Å) [GaAs₃ trigonal plane]", "As1, As2 and As3": "1 Ga at 2.40 to 2.48 Å and 10 Rb at 3.44 to 4.00 Å"}, "lowest_mixture_of_other_formulas": [{"formula": "Rb3GaAs2", "space_group": "Ibam", "share_of_atoms": 0.6, "formation_energy_eV_per_atom": -0.567, "structure_is_from": "Alexandria"}, {"formula": "Rb3As", "space_group": "P6_3cm", "share_of_atoms": 0.4, "formation_energy_eV_per_atom": -0.42, "structure_is_by_analogy": true}], "energy_above_that_mixture_meV_per_atom": -56}, "notes_on_the_results": {"notes": ["With a gap as narrow as this crystal's, r²SCAN+rVV10 can put the wrong valley lowest, as it does in Ge.", "No moments survive from a start with parallel spins.", "The band gap is indirect, from the zone-boundary point k = (0.5, 0, 0) to Γ. The least direct gap lies at Γ. Here k is in the reciprocal axes of the conventional cell.", "At its size, the gap in r²SCAN+rVV10 is typically 20 to 40% too narrow, by our tests, and can be under half the real one."], "on_the_method": {"known_error": "On compounds with a large volume per atom in our tests, it missed measured formation enthalpies by 0.06 eV per atom and volumes by 1.7% on average. Its competing phases and elements may have used any of our builds. Put on one zero, their energies agreed within 0.13 meV per atom in nine of ten, but about one magnetic run in fifty ended in another state."}}, "run_times": {"relaxation_and_ground_state": ["The learned potential PET-MAD, first guess at the structure, which DFT may not use (20 atoms): 11 s on 4 vCPUs (Intel Xeon).", "r²SCAN+rVV10 single point, 2 runs (20 atoms): 21 s (18 k-points, spin-polarised) and 21 s (72 k-points) on 16 vCPUs (Intel Xeon).", "r²SCAN+rVV10 relaxation (20 atoms, 32 k-points, 5 steps): 29 s on 16 vCPUs (Intel Xeon).", "r²SCAN+rVV10 single point with band energies, 3 runs (20 atoms, 36 k-points): from 16 s (bands at 9 k-points) to 46 s (bands at 92 k-points) on 16 vCPUs (Intel Xeon), summing to 83 s.", "Together these used 42 vCPU-minutes."]}}